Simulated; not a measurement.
{"fragment": "cyclo[CCCH2CH2CCHCHCH2]", "formula": "C8H8", "face": "Rh(211)", "about": "Part of a network of reactions for the thermal atomic layer deposition of Rh on itself. The slab was cut from the crystal at rev-vdW-DF2's lattice (a = 3.811 Å), and is 8.4 Å thick, with its lowest 50% of atoms held. It has (111) terraces three atoms wide, between (100) steps. In rev-vdW-DF2's tests of this slab with Cl, CO and an adatom, a finer k-mesh than the energies' moved an energy of adsorption by up to 0.02 eV (1.3%), a wider cell (where the site was the same) by 0.006 eV (0.4%), and more held layers by 0.03 eV (1.7%), where the percentages are of those energies' mean size. The clean slab has no moment in rev-vdW-DF2, but r²SCAN+rVV10 has a magnetic state that is 2 meV an atom lower, which isn't used.", "method": "Plane-wave PAW DFT. rev-vdW-DF2 made the structures and vibrations, from starts that learned potentials proposed, and r²SCAN+rVV10, optB88-vdW and RPBE are single points on those structures. optB88-vdW is close kin to rev-vdW-DF2, so their agreement shows little, and RPBE has no dispersion, so it binds large fragments too weakly. A star marks what is adsorbed. Each fragment is alone in its cell on a clean face, where a film that grows is crowded and rough. Energies are electronic, with no zero-point energy unless they say so. The slab is Rh72, with its lowest 36 atoms held, in a cell of 1.07 nm² by 25 Å, with a dipole correction. Its k-mesh is 2×2 shifted for structures and 3×3 for energies, which are extrapolated from a Gaussian smearing of 0.2 eV. Each energy had a search for lower electronic states. rev-vdW-DF2's also tested for a magnet, and the other methods have spin only where it found one. Free molecules and solids were relaxed in rev-vdW-DF2 too, in cells and meshes of their own, and each method has one cutoff for them and the slab. Atoms count as bonded within 1.22 times the sum of their covalent radii plus 0.1 Å, and hollows of different stacking aren't told apart. Wavenumbers are with the slab held still, so by the reduced mass the stretch of a bond to one of its atoms is too low, by up to about half where that atom is much the lighter.", "search": "The learned potential PET-MAD relaxed 112 starts, which were made by docking it at random sites. It then tried 96 changes to the lowest. Another learned potential relaxed 144 more starts. DFT relaxed 4 of the proposed structures.", "known_errors": ["Against 9 binding energies of H, O and small molecules on Ru, Rh and Ir, derived from measurements, the mean absolute error was 0.33 eV (29% of the mean size) in rev-vdW-DF2, 0.49 (43%) in r²SCAN+rVV10, 0.33 (29%) in optB88-vdW and 0.29 (25%) in RPBE. In rev-vdW-DF2, all of them were too strong. RPBE's error is mostly that of NH₃ and two alkanes, which it binds too weakly or not at all. In rev-vdW-DF2, 7 differences between them of over 0.2 eV (0.61 on average) were 25% off, and 100% had the right sign. So rev-vdW-DF2 missed our pass mark (0.2 eV and 25%, with differences under 50% off and 85% right in sign). Trends between faces are barely tested. No measured case had a halogen, a precursor or a large ligand, or was on Mo or a compound.", "A random 75 early fragments were searched again, about three times as hard and from another seed. In rev-vdW-DF2 that found a state over 0.1 eV lower (3% of a mean formation energy) in 6 of them, by at most 0.8 eV. The larger ones among them had had about 50 to 65 starts on PET-MAD, where later ones have 112."], "first_starts_that_became_something_else_on_PET-MAD": {"[C]1[CH2][CH2][C]2[CH][CH][CH2][C]12*": 4, "cyclo[CCCH2CH2CCCH2CH]* + H*": 3, "cyclo[CCCH2CCHCCH2CH2]* + H*": 2, "cyclo[C(CH)CH2CH2CCCH2CH]*": 1, "others": 2}, "formation_energy_eV": {"reaction": "8 CH4(g) → cyclo[CCCH2CH2CCHCHCH2]* + 12 H2(g)", "rev-vdW-DF2": 6.88, "r²SCAN+rVV10": 7.62, "optB88-vdW": 7.09, "RPBE": 10.26, "range": "3.38 eV, 42% of their mean size (0.74 eV without RPBE)", "signs": "agree"}, "in_rev-vdW-DF2": {"bonded": "C to 2 Rh (×3); C to 1 Rh (×2)", "bonds_to_the_slab_Å": {"C1–Rh(s)": [2.05, 2.1], "C2–Rh(s)": [2.1, 2.11], "C9–Rh(s)": [2.02, 2.11], "C10–Rh(s)": [2.15], "C12–Rh(s)": [2.17]}, "own_bonds_Å": {"C1–C2": 1.44, "C2–C3": 1.51, "C3–C6": 1.57, "C6–C9": 1.52, "C9–C10": 1.47, "C10–C12": 1.49, "C1–C14": 1.52, "C12–C14": 1.54}, "bader_charge_e": -0.56, "bader_charges_e": {"C1": -0.2, "C2": -0.2, "C3": 0.04, "C6": 0.03, "C9": -0.21, "C10": -0.11, "C12": -0.08, "C14": 0.05}, "work_function_eV": {"clean": 5.15, "with_it": 4.4}, "d_band_centre_of_the_bonded_atoms_when_clean_eV": -1.73, "largest_move_of_a_slab_atom_Å": 0.16, "wavenumbers_cm-1": "139 160 186 210 251 283 304 345 360 372 409 446 523 589 614 650 686 754 793 828 843 886 934 958 974 1011 1057 1105 1130 1154 1174 1194 1230 1243 1268 1282 1312 1384 1390 1426 2726 2799 2860 2900 2918 2926 2963 2964", "poses_and_their_eV_above_it_on_the_structures_mesh": [["C to 2 Rh (×3); C to 1 Rh (×2)", 0.0], ["C to 2 Rh (×3); C to 1 Rh (×2)", 0.07], ["C to 2 Rh (×3); C to 1 Rh (×2)", 0.41]], "structure_Å": "C1 0.00 0.00 0.60; C2 -1.15 0.86 0.68; C3 -1.32 1.74 1.90; H4 -1.08 1.13 2.79; H5 -2.37 2.06 2.00; C6 -0.45 3.05 1.92; H7 -1.10 3.86 1.50; H8 -0.28 3.34 2.97; C9 0.87 3.08 1.17; C10 2.12 2.39 1.56; H11 2.76 2.90 2.32; C12 2.29 0.92 1.46; H13 3.15 0.58 2.06; C14 1.10 -0.04 1.65; H15 1.53 -1.06 1.66; H16 0.67 0.13 2.66; Rh(s) 0.62 -0.12 -1.35; Rh(s) -0.80 -1.85 0.00; Rh(s) -1.49 1.59 -1.27; Rh(s) -2.87 -0.16 0.03; Rh(s) 0.94 2.46 -0.75; Rh(s) 1.23 4.87 0.12; Rh(s) 3.40 3.22 0.04; Rh(s) 3.04 0.70 -0.56"}, "run_times": ["a search for a fragment's poses with the learned potential PET-MAD (88 atoms): 673 s on 16 vCPUs (AMD EPYC).", "relaxations with a learned potential, and not DFT (88 atoms): 30 s on one shared H100.", "rev-vdW-DF2 relaxation of a slab, 5 runs (72 to 88 atoms): 34 to 301 s each on 16 vCPUs (AMD EPYC, Intel Xeon).", "rev-vdW-DF2 single point on a slab, with a search for lower electronic states, 3 runs (72 to 88 atoms): 25 to 462 s each on 16 vCPUs (AMD EPYC).", "r²SCAN+rVV10 single point on a slab, with a search for lower electronic states, 2 runs (72 to 88 atoms): 122 to 189 s each on 16 vCPUs (AMD EPYC).", "optB88-vdW single point on a slab, with a search for lower electronic states, 2 runs (72 to 88 atoms): 38 to 136 s each on 16 vCPUs (AMD EPYC).", "RPBE single point on a slab, with a search for lower electronic states, 2 runs (72 to 88 atoms): 29 to 44 s each on 16 vCPUs (AMD EPYC).", "rev-vdW-DF2 force constants of an adsorbate by finite differences in the DFT code, 3 runs (88 atoms): 593 to 1,844 s each on 16 vCPUs (AMD EPYC, Intel Xeon)."]}